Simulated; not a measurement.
{"formula": "Cu3(PO4)F3", "space_group": "R3", "property": "band gap", "method": {"name": "HSE06, without phonons or spin–orbit coupling", "program": "dft", "known_error": "In our tests on nine magnetic oxides of copper, HSE06's gap was always wider than the measured one, by 1.4 eV on average."}, "notes": ["Whether the gap is direct is judged in the zone of the magnetic cell, which is twice as large as the crystal's primitive cell and folds its bands.", "Excitations within a partly filled d shell can absorb light far below this gap.", "The remaining notes are on the crystal's structure and ground state.", "r²SCAN can choose the wrong magnetic order, or give one to a crystal that really has none."], "structure": {"cell": {"a": 11.045, "c": 4.484}, "sites": [["Cu", "9b", 0.0329, 0.187, 0], ["P", "3a", 0, 0, 0.5496], ["O", "3a", 0, 0, 0.1938], ["O", "9b", 0.0408, 0.8932, 0.6586], ["F", "9b", 0.1311, 0.3833, 0.9486]], "relaxed_in": "r²SCAN", "starting_structure": "a calculated one from the Open Quantum Materials Database"}, "values": {"band_gap_eV": 4.03, "gap_type": "direct", "least_direct_gap_eV": 4.03, "sizes_of_the_largest_moments_within_atomic_spheres_μB": {"Cu": 0.78}}, "ground_state": {"method": "r²SCAN", "program": "dft", "energy_above_hull_meV_per_atom": 127, "band_gap_eV": 1.67, "magnetic_order": "antiferromagnetic"}, "run_times": {"this_property": ["HSE06 single point with band energies (22 atoms, 3×3×3 k-mesh, bands at 5 k-points, spin-polarised): 89 s on 16 vCPUs (AMD EPYC)."]}}